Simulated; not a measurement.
{"formula": "TaTeO5", "space_group": "P1", "property": "band gap", "method": {"name": "HSE06, without phonons or spin–orbit coupling, but for the values that name the coupling", "program": "dft", "known_error": "In our tests on 25 oxides of early transition metals to which it gave 2 to 4 eV, HSE06 missed the measured gap, mostly an edge of absorption, by 0.4 eV on average, and was usually too wide."}, "notes": ["HSE06's band edges were sought on its k-mesh, at points where the ground state's bands lie at or near their edges, and where its own levels pointed to a narrower gap. So a place that symmetry doesn't fix is usually taken from those bands, and is only rough.", "The change that spin–orbit coupling makes to the gap is from HSE06 made self-consistent with it.", "Coordinates of k are in the reciprocal axes of the conventional cell."], "values": {"band_gap_eV": 3.47, "gap_type": "direct", "valence_top_at": "near k = (0.45, 0.39, 0.65)", "conduction_bottom_at": "near k = (0.45, 0.39, 0.65)", "least_direct_gap_eV": 3.47, "band_gap_with_spin_orbit_eV": 3.38, "least_direct_gap_with_spin_orbit_eV": 3.38}, "structure": {"cell": {"a": 4.83, "b": 5.51, "c": 7.335, "alpha": 69.7, "beta": 73.77, "gamma": 76.38}, "sites": [["Ta", "1a", 0, 0, 0], ["Ta", "1a", 0.0314, 1.002, 0.5026], ["Te", "1a", 0.4866, 0.5218, 0.7205], ["Te", "1a", 0.5301, 0.506, 0.2197], ["O", "1a", 0.1669, 0.6626, 0.1496], ["O", "1a", 0.1944, 0.8272, 0.7694], ["O", "1a", 0.206, 0.2958, 0.8259], ["O", "1a", 0.3372, 0.2081, 0.3904], ["O", "1a", 0.3469, 0.6736, 0.4727], ["O", "1a", 0.6279, 0.3913, 0.9635], ["O", "1a", 0.6537, 0.8955, 0.0303], ["O", "1a", 0.7609, 0.7517, 0.6135], ["O", "1a", 0.7664, 0.2618, 0.6134], ["O", "1a", 0.9585, 0.0853, 0.2426]], "relaxed_in": "r²SCAN", "starting_structure": "a calculated one from the Alexandria database"}, "ground_state": {"method": "r²SCAN", "program": "dft", "energy_above_hull_meV_per_atom": 64, "band_gap_eV": 2.64, "band_gap_with_spin_orbit_eV": 2.56, "magnetic_order": "none"}, "run_times": {"this_property": ["HSE06 single point with band energies, 2 runs (14 atoms): 15 s (24 k-points, bands at 2 k-points) and 33 s (60 k-points, bands at 10 k-points) on 16 vCPUs (AMD EPYC).", "HSE06+SOC single point with band energies (14 atoms, 24 k-points, bands at 2 k-points): 1.9 min on 16 vCPUs (AMD EPYC).", "Together these used 43 vCPU-minutes."]}}